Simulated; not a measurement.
{"formula": "Co2Ni8Rh", "space_group": "C2/m", "property": "magnetic ground state among collinear orders", "method": {"name": "r²SCAN", "program": "dft", "known_error": "On metals of V to Ni other than oxides and halides in our tests, it told rightly whether a magnet has a net moment or is an antiferromagnet in 82 of 96, made strong magnets' net moments 14% too large on average, and gave moments to 13 of 22 that have no magnetic order. Its competing phases and elements may have used any of our builds. Put on one zero, their energies agreed within 0.13 meV per atom in nine of ten, but about one magnetic run in fifty ended in another state."}, "notes": ["The moments are spins alone, and a site's is that within a sphere whose radius is about 0.4 of its atom's shortest bond.", "A label such as Ni1 counts that element's sites, in the structure's order.", "Moments that are too large can reverse the polarisation's sign, as they do in iron.", "r²SCAN puts the magnetic metals Cr, Fe and Co too low in energy beside many of their compounds, so one that has been made can seem unstable, most of all where that element is among its competing phases.", "In our tests r²SCAN made most magnetic metals' net moments too large, a few by over half. A weak moment can be several times too large, and even a large one may not be real."], "caution": "Some of these results are doubtful; see the notes after them.", "structure": {"cell": {"a": 12.775, "b": 3.493, "c": 5.564, "beta": 104.82}, "sites": [["Co", "4i", 0.2732, 0, 0.3697], ["Ni", "4i", 0.0924, 0, 0.4553], ["Ni", "4i", 0.1841, 0, 0.9098], ["Ni", "4i", 0.3609, 0, 0.8136], ["Ni", "4i", 0.4515, 0, 0.2794], ["Rh", "2a", 0, 0, 0]], "relaxed_in": "r²SCAN", "starting_structure": "a calculated one from the Alexandria database"}, "values": {"magnetic_order": "ferromagnetic", "kind_of_order_is_decided_in_this_method": true, "net_moment_μB_per_formula_unit": 10.58, "magnetisation_T": 1.03, "site_moments_μB": {"Co": 2.03, "Ni1": 0.81, "Ni2": 0.84, "Ni3": 0.83, "Ni4": 0.83, "Rh": 0.75}, "spin_polarisation_at_fermi_level_percent": -71, "list_of_orders": [{"order": "parallel spins", "energy_meV_per_magnetic_atom": 0}, {"order": "spins opposed in none of the Co–Co pairs at 2.44 Å, none of the Co–Ni3 pairs at 2.44 Å and all of the Ni1–Ni1 pairs at 2.53 Å (0.8 μB on only half of the Ni and 0.5 μB on Rh)", "energy_meV_per_magnetic_atom": 82}, {"order": "spins opposed in all of the Co–Co pairs at 2.44 Å, half of the Co–Ni3 pairs at 2.44 Å and none of the Ni1–Ni1 pairs at 2.53 Å", "energy_meV_per_magnetic_atom": 87}]}, "ground_state": {"method": "r²SCAN", "program": "dft", "energy_above_hull_meV_per_atom": 11}, "notes_on_the_results": {"notes": ["By their coarse meshes of k-points, the list's energies can be several meV off.", "The polarisation is averaged over about 0.1 eV, and is negative since it favours the minority spin.", "This is the lowest state found from 54 collinear starts. The list's distances and energies, per Co or Ni atom, are from rougher runs with fewer k-points, on the structure relaxed from parallel spins. With the two compared states relaxed and with the full k-points, the best other state lies 81 meV per Co or Ni atom higher. The list leaves out further states, from +91 up.", "The ground state leaves out spin–orbit coupling, which is strong on Rh, and can change or remove the moments, and with them the order and any gap."]}}